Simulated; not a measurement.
{"formula": "Sr2TaN3", "space_group": "C2/c", "property": "point defect", "of": {"defect": "Sr vacancy", "site": ["Sr", "8f", 0.2445, 0.2013, 0.8594]}, "method": {"name": "r²SCAN supercell at one k-point, searched from several starting structures in PBEsol, corrected for its size, and set against HSE06's band edges", "program": "VASP 6.6.1, with our DFT code for the band edges and the permittivity, and pydefect 0.10.1 for the correction", "known_error": "This sort of defect wasn't checked systematically, but donors' levels deeper than 0.1 eV were 0.4 eV from measured ones on average, and anion vacancies' 0.6 eV; formation energies were 0.5 eV off for Schottky and Frenkel pairs, nearly all in halides, and a like calculation of neutral oxygen vacancies was 0.8 eV off."}, "notes": ["The remaining notes are on the crystal's structure and ground state.", "The gap in r²SCAN is typically 20 to 30% too narrow, by our tests."], "caution": "Some of these results are doubtful; see the notes after them.", "structure": {"cell": {"a": 6.014, "b": 11.276, "c": 12.593, "beta": 92.23}, "sites": [["Sr", "8f", 0.2309, 0.116, 0.4234], ["Sr", "8f", 0.2445, 0.2013, 0.8594], ["Ta", "8f", 0.2347, 0.4982, 0.3364], ["N", "4e", 0, 0.5822, 0.25], ["N", "4e", 0, 0.9999, 0.25], ["N", "8f", 0.1714, 0.3373, 0.3745], ["N", "8f", 0.2117, 0.0934, 0.0411]], "relaxed_in": "r²SCAN", "starting_structure": "a measured one from the Crystallography Open Database"}, "values": {"host_band_gap_eV": 3.51, "stable_charges": [0, -2], "further_charges_may_be_stable": true, "transition_levels": [{"charges": "0/-2", "above_valence_band_eV": 1.03, "below_conduction_band_eV": 2.48}], "formation_energy_with_fermi_level_at_valence_band_top_eV": {"0": 3.73, "-2": 5.8}, "formation_energy_with_fermi_level_in_mid_gap_eV": 2.29, "growth_for_these_energies": {"favours_the_defect": "most", "chemical_potentials_from_elements_at_0_K_eV": {"Sr": -1.69}, "in_equilibrium_with": ["N₂ gas at 1000 K and 1 bar", "solid SrTa₂N₄ from Alexandria"]}, "opposite_growth": {"chemical_potentials_from_elements_at_0_K_eV": {"Sr": 0.0}, "in_equilibrium_with": ["elemental Sr"], "adds_to_formation_energy_eV": 1.69}}, "ground_state": {"method": "r²SCAN", "program": "our DFT code", "energy_above_hull_meV_per_atom": 0, "magnetic_order": "none"}, "notes_on_the_results": {"notes": ["Charges from +2 to −2 were calculated, in a supercell of 72 atoms whose images lie 10.6 Å apart. There, at one mean-value k-point, away from Γ, VASP relaxed 30 defect structures with PBEsol, and then, with r²SCAN, the best at each charge that the defect held. A relaxation stops, often at its first step in the second functional, once it is predicted to gain under 4 meV more in the first or 8 meV in the second, and that gain is counted. One that runs out of steps may have up to 50 meV left. The size correction (after Kumagai and Oba) uses a static permittivity of 12.4 to 15.8 by axis. Of two sites it is on the one that is lowest at a charge of −2, by 0.47 eV in PBEsol. Its other charges were started only there, and on another site its levels may differ.", "Aligned by the mean electrostatic potential, HSE06's valence-band top lies 0.46 eV below r²SCAN's, and its conduction-band bottom 0.17 eV above r²SCAN's, whose gap is 2.88 eV with the supercell's settings. These values leave out spin–orbit coupling, which hardly changes the ground state's gap. Unless it is said below, a deep level stays put while those edges move, so its depth changes by that edge's shift.", "The level (0/−2) takes more than one electron at once (negative U), and there the charge −1 lies 0.22 eV higher with its hole self-trapped (and its self-interaction taken out).", "At a charge of −2, its 6 nearest N (at first 2.60 to 3.14 Å away) move by 0.1 to 0.6 Å outwards. At a charge of 0, one N atom nearby moves 1.0 Å away from the site, and then has 1 N at 1.57 Å, while 2 other N atoms move 0.7 to 0.9 Å.", "The following capture's numbers are only for information, and aren't settled, since one of its two states is never stable. At a charge of −1 the defect can capture an electron from the conduction-band bottom, which frees 2.70 eV. The atoms then move, by 2.7 amu^½ Å in mass-weighted distance, and give 0.51 eV to phonons, so the emission peaks at 2.19 eV. Of that relaxation, 0.20 eV is the correction for the cell's size, mostly for the ions' polarisation beyond it. The motion and its forces are only those within the cell. By the forces that set off that motion, the phonons' mean energy is 60 meV, and so the Huang–Rhys factor is 8.5. That makes the band 0.41 eV wide at half its height in the cold, and 0.45 eV at 300 K. The two states' parabolas cross 2.4 eV up, which is the classical barrier to capture without light. Any error in HSE06's gap passes into these energies. This capture is at the level (−1/−2), 0.81 eV above the valence-band top and 2.70 eV below the conduction-band bottom. That isn't among the levels above, since the state at a charge of −1 misses being stable by 0.22 eV where it comes nearest. In that state the hole traps itself. 47% of its orbital is on one N, with 23% in all on two more N nearby. The first N's bond to Ta, of 1.88 Å, lengthens by 0.05 Å, and its 4 bonds to Sr, of 2.50 to 3.22 Å, change by between −0.04 and +0.24 Å.", "At a charge of 0 at least one starting structure didn't settle, or rearranged the whole cell, and is left out. At a charge of 0 or above, the vacancy's holes can bond the anions around it in many ways. So further starting structures brought those anions together, or moved one towards the empty site. The most promising new structures, if any, were also relaxed in r²SCAN, and count where it finds them clearly lower. A still lower one isn't ruled out. At a charge of +1, r²SCAN's own state would be stable. It is left out, since this method can't put a further hole's energy on the same footing as the trapped first one's, so the defect may well turn positive.", "These further numbers aren't settled. States at a charge of +2 and +1 aren't counted, since this method can't put a further, loosely held hole on the same footing as the trapped first one. If they are counted, then by r²SCAN's own states, at +2, +1, 0 and −2, without the trapped one, (+2/+1) lies 0.26 eV above the valence-band top, and (+1/0) lies 0.87 eV above the valence-band top.", "With the Fermi level at the valence-band top, Ta on Sr's site and a distant vacancy of Ta together cost 6.3 eV less, so there this vacancy may turn into such a pair.", "With the Fermi level at the valence-band top, the formation energy is 4.99 eV at a charge of −1. By these runs that charge is never stable.", "N₂ is taken as no richer than at 1000 K and 1 bar, and all else is at 0 K. With the Fermi level less than 0.61 eV below the conduction-band bottom its energy is below zero, so it would form until it had pushed the Fermi level back.", "Only the nearest neighbours are listed, so longer bonds may be left out. HSE06 often makes so wide a gap too narrow, by a few tenths of an eV or, in the widest, by over 2 eV, so levels may lie further from one edge or both than is given, and one just inside the true gap may be missed. The edges' error also passes into the formation energies of charged states, and of those with a shallow or localised carrier.", "The remaining notes are on the crystal's structure and ground state.", "An estimate puts this formula's other structure higher. It rests on a stored DFT result in our DFT code's r²SCAN+rVV10, shifted by a fit to the scale of our DFT code's r²SCAN. Only the shift depends on a structure that a learned potential relaxed."]}, "run_times": {"this_property": ["Our DFT code, r²SCAN single point (24 atoms, 24 k-points): 18 s on 4 vCPUs (AMD EPYC).", "Our DFT code, HSE06 single point with band energies (24 atoms, 24 k-points, bands at 6 k-points): 3.8 min on 16 vCPUs (AMD EPYC).", "Our DFT code, r²SCAN single point with band energies (24 atoms, 50 k-points, bands at 4 k-points): 10 s on 16 vCPUs (AMD EPYC).", "Our DFT code, r²SCAN DFPT Γ-point phonons, permittivity and Born charges with their ground state (24 atoms, 40 k-points, further k-points of its own for the field's response): 67 s on 16 vCPUs (AMD EPYC).", "pydefect, finite-size charge corrections, 29 runs: 2 to 4 s each on 4 vCPUs (AMD EPYC), summing to 76 s.", "Its runs, timed or not, include those on the perfect crystal, and any on an element, but not those behind its hull of competing phases."]}}